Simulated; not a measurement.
{"formula": "Rb3Y2InS6", "space_group": "C2/m", "property": "spin–orbit splittings at the band edges", "method": {"name": "r²SCAN with spin–orbit coupling", "program": "dft", "known_error": "In our tests on 11 semiconductors with no atom heavier than tellurium, r²SCAN's split-off energies were typically 5% under the measured ones (in Carrier and Wei, arXiv:cond-mat/0403409), while its gaps are usually too narrow, and its spin splittings have had only one test against measurement (Sakano et al., arXiv:1205.3005)."}, "notes": ["The bands, and so the gap, were made self-consistent with spin–orbit coupling, with no atom moved.", "The crystal has an inversion, which with time reversal keeps every level twofold, so no band's spins are split.", "Coordinates of k are in the reciprocal axes of the conventional cell.", "The remaining notes are on the crystal's structure and ground state.", "The gap in r²SCAN+rVV10 is typically 20 to 30% too narrow, by our tests."], "caution": "Some of these results are doubtful; see the notes after them.", "structure": {"cell": {"a": 6.93, "b": 12.002, "c": 7.958, "beta": 106.9}, "sites": [["Rb", "2a", 0, 0, 0], ["Rb", "4g", 0, 0.3318, 0], ["Y", "4h", 0, 0.1665, 0.5], ["In", "2d", 0, 0.5, 0.5], ["S", "4i", 0.2388, 0, 0.6931], ["S", "8j", 0.2268, 0.3373, 0.6922]], "relaxed_in": "r²SCAN+rVV10", "starting_structure": "a calculated one from the Alexandria database"}, "values": {"r²SCAN_gap_without_the_coupling_eV": 2.43, "r²SCAN_gap_with_the_coupling_eV": 2.4, "valence_top_at": "Γ", "conduction_bottom_at": "near k = (0.66, 0, −0.53)", "valence_spin_splitting_meV": 0, "valence_spin_splitting_coefficient_α_eV_Å": 0, "conduction_spin_splitting_meV": 0, "conduction_spin_splitting_coefficient_α_eV_Å": 0}, "ground_state": {"method": "r²SCAN+rVV10", "program": "dft", "energy_above_hull_meV_per_atom": 42, "magnetic_order": "none"}, "notes_on_the_results": {"notes": ["Without the coupling, the valence edge at Γ has three levels within 194 meV. With it, the second pair of levels there lies 63 meV lower than the first, and the third 244 meV lower. The closest fit to one threefold level has a split-off energy of 112 meV. That doesn't count as a value, since without the coupling another level lies only 157 meV beyond them, and may be among those pairs.", "Without the coupling, the conduction edge isn't a threefold level that lies clear of the other bands, so it gets no split-off energy."]}, "run_times": {"this_property": ["r²SCAN single point, 2 runs (12 atoms): 10 s (30 k-points) and 36 s (135 k-points) on 4 vCPUs (Intel Xeon).", "r²SCAN single point with band energies (12 atoms, 30 k-points, bands at 77 k-points): 18 s on 16 vCPUs (Intel Xeon).", "r²SCAN single point with band energies (12 atoms, 30 k-points, bands at 15 k-points): 22 s on 4 vCPUs (Intel Xeon).", "r²SCAN+SOC single point with band energies (12 atoms, 30 k-points, with a search for the band edges over many further k-points): 25 s on 16 vCPUs (Intel Xeon).", "Together these used 16 vCPU-minutes."]}}